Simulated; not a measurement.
{"formula": "C14H13Cl2NO4", "space_group": "P-1", "property": "orbital make-up of the electronic states", "method": {"name": "r²SCAN+rVV10, with Löwdin's projections of the states", "program": "our DFT code", "known_error": "In our tests on 61 crystals, our DFT code and VASP agreed within 0.05 eV on a centre and 1 point on a share nine times in ten, but another choice of orbitals often changes a share by 10 to 60% of itself, and typically moves a centre by 0.1 eV, or by 0.3 for an early metal's d and 0.7 for a metal's p."}, "notes": ["Our DFT code projects the states on free atoms' orbitals, made orthogonal by Löwdin's method, and our own script averages over energy, so counts and shares are approximate.", "A shell's centre is the mean energy of the middle 80% of its filled states, over all its element's atoms, and its marks are the means around their 10% and 90% points. Its count includes its share of the bonds, so a formally empty shell has one too.", "What a shell has below the lowest energy that is counted, as in the 2s bands of N, O and F, is left out, so its count can be short.", "Energies are from the valence-band top, and states are counted down to −12 eV. A shell may have gaps between its marks, so its centre is a mean and needn't be a level. Weight in a distant band can pull a mark far out, and the centre too.", "The shares of the highest filled and the lowest empty state are means over any states that are degenerate with them. Those within 0.3 eV can differ, since a flatter band nearby can outweigh that state.", "The rest of the states lies in shells that aren't named, such as most elements' outer s, or in no orbital, as between the atoms.", "The remaining notes are on the crystal's structure and ground state.", "In a crystal of molecules, the gap in r²SCAN+rVV10 was typically 35 to 45% narrower than by G₀W₀ in our tests."], "caution": "The crystal's structure or ground state is in some doubt; see the notes after the results.", "structure": {"cell": {"a": 8.94, "b": 9.251, "c": 9.235, "alpha": 80.77, "beta": 84.85, "gamma": 66.64}, "sites": [["C", "2i", -0.0223, 0.2819, 0.0524], ["C", "2i", 0.0265, 0.033, 0.2075], ["C", "2i", 0.0741, 0.1223, 0.0911], ["C", "2i", 0.0936, 0.5116, 0.3533], ["C", "2i", 0.1222, 0.8962, 0.7207], ["C", "2i", 0.1682, 0.6506, 0.8712], ["C", "2i", 0.1765, 0.358, 0.3457], ["C", "2i", 0.191, 0.5751, 0.4304], ["C", "2i", 0.2275, 0.7382, 0.7603], ["C", "2i", 0.3373, 0.3052, 0.4178], ["C", "2i", 0.3934, 0.6639, 0.6939], ["C", "2i", 0.4881, 0.8644, 0.7775], ["C", "2i", 0.5019, 0.1155, 0.7596], ["C", "2i", 0.4735, 0.2768, 0.2994], ["H", "2i", -0.0244, 0.5867, 0.3085], ["H", "2i", 0.0152, 0.3548, 0.9654], ["H", "2i", 0.1022, 0.9095, 0.2422], ["H", "2i", 0.1251, 0.641, 0.52], ["H", "2i", 0.1434, 0.2807, 0.2904], ["H", "2i", 0.1875, 0.067, 0.0309], ["H", "2i", 0.3244, 0.607, 0.2654], ["H", "2i", 0.3651, 0.1983, 0.4979], ["H", "2i", 0.3703, 0.1814, 0.7549], ["H", "2i", 0.4038, 0.6049, 0.5985], ["H", "2i", 0.4347, 0.8198, 0.311], ["H", "2i", 0.4924, 0.605, 0.897], ["H", "2i", 0.4601, 0.9081, 0.1274], ["O", "2i", 0.2515, 0.6751, 0.3361], ["O", "2i", 0.3216, 0.434, 0.4922], ["O", "2i", 0.4158, 0.8811, 0.8952], ["O", "2i", 0.4561, 0.0318, 0.2994], ["N", "2i", 0.4713, 0.4216, 0.2067], ["Cl", "2i", 0.1802, 1.0103, 0.5761], ["Cl", "2i", 0.2781, 0.4467, 0.9136]], "relaxed_in": "r²SCAN+rVV10", "starting_structure": "a measured one from the Crystallography Open Database"}, "values": {"filled_shells": {"C 2p": {"electrons_per_atom": 2.6, "centre_eV": -4.7, "lower_mark_eV": -9.1, "upper_mark_eV": -0.7}, "H 1s": {"electrons_per_atom": 0.7, "centre_eV": -5.51, "lower_mark_eV": -9.9, "upper_mark_eV": -2.2}, "O 2p": {"electrons_per_atom": 4.5, "centre_eV": -3.45, "lower_mark_eV": -7.6, "upper_mark_eV": -0.6}, "N 2p": {"electrons_per_atom": 3.8, "centre_eV": -3.98, "lower_mark_eV": -9.7, "upper_mark_eV": -0.7}, "Cl 3p": {"electrons_per_atom": 5.1, "centre_eV": -2.84, "lower_mark_eV": -6.0, "upper_mark_eV": -1.0}}, "shares_within_0.3_eV_of_the_valence_band_top_percent": {"C 2p": 62, "O 2p": 19, "Cl 3p": 15, "H 1s": 2, "N 2p": 1, "the rest": 1}, "shares_within_0.3_eV_of_the_conduction_band_bottom_percent": {"C 2p": 82, "O 2p": 4, "Cl 3p": 3, "H 1s": 2, "N 2p": 1, "the rest": 8}, "shares_of_the_highest_filled_state_percent": {"C 2p": 64, "Cl 3p": 26, "O 2p": 8, "H 1s": 1, "the rest": 1}, "shares_of_the_lowest_empty_state_percent": {"C 2p": 82, "Cl 3p": 3, "O 2p": 3, "H 1s": 2, "N 2p": 1, "the rest": 9}}, "ground_state": {"method": "r²SCAN+rVV10", "program": "our DFT code", "energy_above_hull_meV_per_atom": 334, "magnetic_order": "none"}, "notes_on_the_results": {"notes": ["The remaining notes are on the crystal's structure and ground state.", "The crystal's relaxation moved far from the starting structure.", "Its volume ends 7% smaller than in the measured structure from which it began. The calculation leaves out thermal and zero-point expansion."]}, "run_times": {"this_property": ["Our DFT code, r²SCAN+rVV10 single point with density of states (68 atoms, 3×3×3 k-mesh, 294-point k-mesh for the density of states): 5.1 min on 16 vCPUs (Intel Xeon)."]}}